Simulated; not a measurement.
{"formula": "Cu2O3", "space_group": "R-3c", "property": "magnetic ground state among collinear orders", "method": {"name": "r²SCAN", "program": "dft", "known_error": "On insulators without a U in our tests, it told rightly whether a magnet has a net moment or is an antiferromagnet in 124 of 135, missed measured ordered moments by 0.4 μB on average, and gave an order to 9 of 22 that really have none. Its competing phases and elements may have used one too. Put on one zero, their energies agreed within 0.13 meV per atom in nine of ten, but about one magnetic run in fifty ended in another state."}, "notes": ["The moments are spins alone, and a site's is that within a sphere whose radius is about 0.4 of its atom's shortest bond."], "caution": "Some of these results are doubtful; see the notes after them.", "values": {"magnetic_order": "antiferromagnetic", "kind_of_order_is_decided_in_this_method": true, "net_moment_μB_per_formula_unit": 0.0, "site_moments_μB": {"Cu": [0.83, -0.83]}, "list_of_orders": [{"order": "the ground state's order (spins opposed in all of the Cu–Cu pairs at 2.70 Å, none at 2.91 Å and all at 3.63 Å)", "energy_meV_per_magnetic_atom": -118}, {"order": "spins opposed in none of the Cu–Cu pairs at 2.70 Å, all at 2.91 Å and all at 3.63 Å", "energy_meV_per_magnetic_atom": -94}, {"order": "spins opposed in none of the Cu–Cu pairs at 2.70 Å, half at 2.91 Å and half at 3.63 Å", "energy_meV_per_magnetic_atom": -80}, {"order": "spins opposed in none of the Cu–Cu pairs at 2.70 Å, 2/3 at 2.91 Å and 2/3 at 3.63 Å", "energy_meV_per_magnetic_atom": -73}, {"order": "parallel spins", "energy_meV_per_magnetic_atom": 0}]}, "structure": {"cell": {"a": 4.915, "c": 13.437}, "sites": [["Cu", "12c", 0, 0, 0.1521], ["O", "18e", 0.3055, 0, 0.25]], "relaxed_in": "r²SCAN", "starting_structure": "a calculated one from the Alexandria database"}, "ground_state": {"method": "r²SCAN", "program": "dft", "energy_above_hull_meV_per_atom": 66}, "notes_on_the_results": {"notes": ["By their coarse meshes of k-points, the list's energies can be several meV off.", "Spins are opposed in all of the Cu–Cu pairs at 2.63 Å and in none at 2.86 Å. The spins form alternating (001) layers, 2.2 Å apart.", "This is the lowest state found from 12 collinear starts. The list's distances and energies, per Cu, are from rougher runs with fewer k-points, on the structure relaxed from parallel spins. With the two compared states relaxed and with the full k-points, this state lies 133 meV per Cu below parallel spins. The list leaves out further states, from −55 up. In the list, the states at −73 and 0 are metals.", "Without a U, the gap in r²SCAN of a compound with moments on an open d shell can be several times too narrow."]}}